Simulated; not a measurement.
{"step": "CCHCC* → CHC* + C2*", "face": "Ir(211)", "about": "Part of a network of reactions for the thermal atomic layer deposition of Ir on itself. The slab was cut from the crystal at rev-vdW-DF2's lattice (a = 3.859 Å), and is 8.5 Å thick, with its lowest 50% of atoms held. It has (111) terraces three atoms wide, between (100) steps. In rev-vdW-DF2's tests of this slab with Cl, CO and an adatom, a finer k-mesh than the energies' moved an energy of adsorption by up to 0.008 eV (0.4%), a wider cell (where the site was the same) by 0.009 eV (0.5%), and more held layers by 0.02 eV (1.2%), where the percentages are of those energies' mean size.", "method": "Plane-wave PAW DFT in our DFT code. rev-vdW-DF2 made the structures and vibrations, from starts that learned potentials proposed, and r²SCAN+rVV10, optB88-vdW and RPBE are single points on those structures. optB88-vdW is close kin to rev-vdW-DF2, so their agreement shows little, and RPBE has no dispersion, so it binds large fragments too weakly. A star marks what is adsorbed. Each fragment is alone in its cell on a clean face, where a film that grows is crowded and rough. Energies are electronic, with no zero-point energy unless they say so. The slab is Ir72, with its lowest 36 atoms held, in a cell of 1.09 nm² by 25 Å, with a dipole correction. Its k-mesh is 2×2 shifted for structures and 3×3 shifted for energies, which are extrapolated from a Gaussian smearing of 0.2 eV. Each energy had a search for lower electronic states. rev-vdW-DF2's also tested for a magnet, and the other methods have spin only where it found one. Wavenumbers are with the slab held still, so by the reduced mass the stretch of a bond to one of its atoms is too low, by up to about half where that atom is much the lighter. Reactants and products are each at their lowest found, and apart, from runs that aren't among those timed here. Atoms count as bonded within 1.22 times the sum of their covalent radii plus 0.1 Å, and hollows of different stacking aren't told apart.", "search": "The learned potential PET-MAD began 18 scans and 40 guesses with the bonds half made, and refined the lowest, which it also tried at 24 other places. Another learned potential climbed from 32 copies of the lowest tops. DFT tried 2 of the lowest paths, and a lower one may exist. Moves between sites and conformers are taken to be faster than the step. One calculator jumped between all these structures, which is the likely cause of any warning on its trajectory's energy.", "known_errors": ["Against 15 barriers of small molecules on Ru, Rh, Ir and NiAl, derived from measurements (three are those of functionals that match molecular beams, one of them RPBE), the mean absolute error was 0.41 eV (46% of the mean size) in rev-vdW-DF2, 0.50 (55%) in r²SCAN+rVV10, 0.35 (39%) in optB88-vdW and 0.16 (18%) in RPBE. On average rev-vdW-DF2 put the 7 from the gas 0.56 eV (77%) too low, the 5 splittings on the surface 0.29 eV (31%) too low and the 3 recombinations 0.28 eV (22%) too high. In rev-vdW-DF2, 29 differences between them of over 0.2 eV (0.87 on average) were 58% off, and 86% had the right sign. So rev-vdW-DF2 missed our pass mark (0.2 eV and 25%, with differences under 50% off and 85% right in sign). RPBE met it. Trends between faces are barely tested. No measured case had a halogen, a precursor or a large ligand, or was on Mo or a silicide.", "A random 162 steps were searched again on PET-MAD alone, about three times as hard and from another seed. In rev-vdW-DF2 its top was over 0.1 eV lower (about 14% of a typical barrier) in 24, and that much higher in 11. Only 10 of the lower ones were converged saddles that lead to the products, and those were at most 0.5 eV lower.", "As a test of the program alone, VASP made r²SCAN+rVV10 single points on the same structures for 1099 steps of smaller fragments without spin. Its barriers differed from our DFT code's by a mean 0.004 eV (0.6% of their mean size), and by at most 0.03."], "outcome": "The top is a saddle that was converged on DFT's forces, with a negative curvature along its mode. DFT relaxations from its two sides gave the structures before and after it. Those could stop at 0.05 eV/Å, so either may be a shelf and no true minimum.", "top_above_the_reactants_eV": {"rev-vdW-DF2": 1.07, "r²SCAN+rVV10": 1.11, "optB88-vdW": 1.05, "RPBE": 0.93, "range": "0.18 eV, 17% of their mean size (0.06 eV without RPBE)"}, "reaction_energy_eV": {"rev-vdW-DF2": -0.91, "r²SCAN+rVV10": -1.04, "optB88-vdW": -0.81, "RPBE": -0.86, "range": "0.23 eV, 25% of their mean size (0.23 eV without RPBE)", "signs": "agree"}, "rates": {"about": "By transition-state theory, at kT/h over the highest in free energy of the top and the two sides, with no tunnelling, diffusion or count of equivalent paths. Where two fragments meet, a constant is per site, and is to be multiplied by both coverages. The adsorbate's atoms vibrate harmonically on a rigid slab, with imaginary modes and those under 50 cm⁻¹ raised to that, which understates the entropy of what is loosely bound.", "°C": [200, 300, 400], "forward": {"rev-vdW-DF2_zero_point_change_to_the_top_eV": -0.1, "rev-vdW-DF2_prefactor_over_the_top_at_300_°C_per_s": "1.9e+13", "log10_rate_constant_per_s": {"rev-vdW-DF2": [2.8, 4.7, 6.1], "r²SCAN+rVV10": [2.4, 4.4, 5.8], "optB88-vdW": [3.1, 4.9, 6.3], "RPBE": [4.3, 6.0, 7.1], "range": [1.9, 1.6, 1.3], "range_without_RPBE": [0.7, 0.5, 0.5]}}, "backward": {"rev-vdW-DF2_zero_point_change_to_the_top_eV": -0.03, "rev-vdW-DF2_prefactor_over_the_top_at_300_°C_per_s": "1.7e+13", "log10_rate_constant_per_s": {"rev-vdW-DF2": [-7.6, -3.9, -1.3], "r²SCAN+rVV10": [-9.4, -5.4, -2.6], "optB88-vdW": [-6.3, -2.8, -0.4], "RPBE": [-5.6, -2.2, 0.1], "range": [3.8, 3.2, 2.7], "range_without_RPBE": [3.1, 2.6, 2.2]}}}, "in_rev-vdW-DF2": {"apart": {"CCHCC*": "C to 2 Ir (×2); C to 1 Ir; C to 3 Ir", "CHC*": "C to 3 Ir; C to 2 Ir", "C2*": "C to 2 Ir; C to 3 Ir"}, "along_the_path": {"before": {"eV_against_the_top_on_the_structures_mesh": -0.59, "parting_C2–C3_Å": 1.51, "bonded": "C to 3 Ir; C to 2 Ir (×2); C to 1 Ir"}, "top": {"eV_against_the_top_on_the_structures_mesh": 0.0, "parting_C2–C3_Å": 2.03, "bonded": "C to 3 Ir; C to 2 Ir (×2); C to 1 Ir"}, "after": {"eV_against_the_top_on_the_structures_mesh": -0.73, "parting_C2–C3_Å": 2.95, "bonded": "C to 3 Ir (×2); C to 1 Ir; C to 2 Ir"}}, "at_the_top": {"bonds_to_the_slab_Å": {"C1–Ir(s)": [2.02, 2.08, 2.09], "C2–Ir(s)": [2.05, 2.1], "C3–Ir(s)": [2.11], "C5–Ir(s)": [1.91, 2.15]}, "own_bonds_Å": {"C1–C2": 1.41, "C3–H4": 1.08, "C3–C5": 1.34}, "bader_charge_e": -0.93, "bader_charges_e": {"C1": -0.38, "C2": -0.24, "C3": -0.15, "H4": 0.14, "C5": -0.31}, "work_function_eV": {"clean": 5.53, "with_it": 5.29}, "d_band_centre_of_the_bonded_atoms_when_clean_eV": -2.07, "largest_move_of_a_slab_atom_Å": 0.18, "wavenumbers_cm-1": "439i 176 310 353 398 422 446 452 524 562 608 935 1145 1391 3167", "structure_Å": "C1 0.00 0.00 0.12; C2 -0.80 -0.92 0.83; C3 0.14 -2.33 1.93; H4 -0.27 -2.14 2.92; C5 0.95 -3.26 1.40; Ir(s) -1.31 0.68 -1.36; Ir(s) 0.88 -1.11 -1.40; Ir(s) 1.17 1.49 -0.56; Ir(s) -0.71 -2.87 0.08; Ir(s) -2.71 -1.09 0.10; Ir(s) 1.59 -4.53 0.12"}}, "run_times": ["a search for a fragment's poses with the learned potential PET-MAD (77 atoms): 609 s on 16 vCPUs (Intel Xeon).", "a search for a step's saddles with the learned potential PET-MAD (77 atoms): 799 s on 16 vCPUs (AMD EPYC).", "rev-vdW-DF2 search for a saddle and its ends in our DFT code, with the learned potential PET-MAD choosing the steps (77 atoms): 600 s on 16 vCPUs (AMD EPYC).", "rev-vdW-DF2 relaxation of a slab in our DFT code (72 atoms): 37 s on 16 vCPUs (AMD EPYC).", "rev-vdW-DF2 single point on a slab in our DFT code, with a search for lower electronic states, 3 runs (72 to 77 atoms): 23 to 514 s each on 16 vCPUs (AMD EPYC).", "r²SCAN+rVV10 single point on a slab in our DFT code, with a search for lower electronic states, 2 runs (72 to 77 atoms): 120 to 300 s each on 16 vCPUs (AMD EPYC, Intel Xeon).", "optB88-vdW single point on a slab in our DFT code, with a search for lower electronic states, 2 runs (72 to 77 atoms): 48 to 144 s each on 16 vCPUs (AMD EPYC, Intel Xeon).", "RPBE single point on a slab in our DFT code, with a search for lower electronic states, 2 runs (72 to 77 atoms): 37 to 53 s each on 16 vCPUs (AMD EPYC).", "searches for saddles and their ends with a learned potential, and not DFT (77 atoms): 19 s on one shared H100.", "rev-vdW-DF2 force constants of an adsorbate by finite differences in our DFT code (77 atoms): 759 s on 16 vCPUs (Intel Xeon)."]}